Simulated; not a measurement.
{"material": "amorphous SiO₂/largely crystalline HfO₂ with an oxide layer of 75% Lu and 25% Ba", "family": "dipole layers between amorphous silica and largely crystalline hafnia", "design": {"dopant": "Lu", "codopant": "Ba", "share": 25}, "added_cations_1e14_per_cm2": {"Ba": 1.81, "Lu": 5.44}, "method": "Learned potentials made this structure. NEP89 quenched the two films, and PET-MAD relaxed them, and then, with every mass set to 25 u, melted the middle of the stack at 5000 K, held it at 3200 K for 4.5 ps, cooled it to 1400 K in 9 ps and then to 100 K, and relaxed it. r²SCAN at 500 eV (PAW, Γ point, dipole correction) then relaxed it for up to 12 steps, towards 0.12 eV/Å. Atoms tagged 0 stayed where the potentials put them, and those tagged 2 moved as one body. The undoped stacks' and crystalline oxides' values were calculated beforehand in the DFT code, with the same PAW files. A threshold shift is the vacuum step of a blank, which is the same stack with a layer of HfO₂, less this stack's.", "check_against_measurements": "This method missed its check: for six elements, differences between mean shifts were 0.32 V off, where 0.25 was allowed and predicting no change gives 0.44. That supports a large change's direction, and not its size. The other quantities are unchecked. No measured shift was compared for Ba. No measured shift was compared for Lu.", "limits": "There is no silicon channel, gate metal or fixed charge, and the layer was put at the interface by hand. The potentials have no explicit long-range electrostatics. PET-MAD's energies favour large dipoles more than r²SCAN's do, so it probably exaggerates differences between layers. The slab's free faces can set its gap. The melt's height is fixed by an assumed volume for each oxide, which the added thickness mostly repeats.", "note": "This is one small glass. Its step scatters from glass to glass by 0.6 to 1.2 V, depending on the layer, so only the mean of many is a prediction. A state's shares are as the DFT code divides it among the atoms, and another division would give other shares.", "zero_of_the_shifts": "The blank only adds HfO₂ to HfO₂, which should shift nothing, yet its vacuum step lies 0.26 ± 0.05 V from that of the stack with no layer, for an unknown cause. So the zero of these shifts is unsure by about that much, and those from the blank were mostly more negative than the measured ones.", "threshold_shift_of_all_cells_V": {"mean": -0.548, "standard_error": 0.073, "cells": 128, "mean_from_the_stack_with_no_layer": -0.284}, "r2SCAN": {"vacuum_step_hafnia_less_silica_eV": -2.137, "slab_gap_eV": 3.164, "highest_filled_state_shares": {"Si": 0.03, "O": 0.91, "Hf": 0.0, "Lu": 0.06, "Ba": 0.0}, "lowest_empty_state_shares": {"Si": 0.0, "O": 0.45, "Hf": 0.54, "Lu": 0.0, "Ba": 0.0}, "threshold_shift_V": 0.511, "largest_force_left_eV_per_angstrom": 0.116, "dopants": {"Ba": {"effective_coordination_number": 6.08, "oxygen_bond_angstrom": 2.733, "share_of_its_oxygens_on_Si": 0.77, "share_of_its_oxygens_on_Hf": 0.38}, "Lu": {"effective_coordination_number": 5.41, "oxygen_bond_angstrom": 2.205, "share_of_its_oxygens_on_Si": 0.44, "share_of_its_oxygens_on_Hf": 0.6}}, "Si_O_Si_bridges": 41, "oxygens_on_one_Si": 14, "O_O_bonds": 0}, "structure_from_the_learned_potentials": {"cell_angstrom": [10.5, 10.5, 29.0], "elements": "Si Si O O Si O O Si O Si Si Si O O O O Si Si O O O O Si O O O O O Si O Si O O O O O Si O Si O Si O O O O O O O O O Si O Si Si Si Si O Si O O O O O Si Si O O O O O O Si O O O O O O Hf O O O O O Hf O O Hf O Hf O O Hf O O O Hf Hf O Hf Hf O O Hf O O O O Hf Hf O Hf Hf Hf O O O O Hf O O O O O O O Hf O Hf Hf O O Hf O O O O Hf Hf Hf O Hf O O O O O Lu O O Ba O Lu Lu O Lu O O Ba Lu O Lu O", "tags": "1001111011100101110100101010010110101001110001111110100011100001001110101122122121122222211111211212222112122221212111122211111121222121212111221111111111111111111", "positions_angstrom": [[6.231, 3.959, 13.323], [10.06, 7.42, 6.195], [2.42, 7.739, 7.333], [3.492, 7.876, 9.597], [1.162, 1.394, 15.328], [0.738, 3.531, 9.44], [8.411, 3.305, 10.188], [6.4, 3.985, 6.741], [5.675, 9.843, 10.604], [10.21, 5.761, 12.946], [8.129, 2.312, 11.405], [7.18, 6.887, 5.888], [9.618, 8.591, 7.247], [4.962, 9.076, 13.196], [2.889, 2.609, 8.257], [0.69, 9.643, 9.849], [0.282, 4.946, 10.157], [8.039, 4.662, 9.41], [6.654, 5.325, 5.799], [9.463, 5.447, 9.349], [2.307, 5.9, 5.538], [6.117, 7.909, 5.158], [3.78, 4.538, 11.395], [0.992, 3.598, 6.731], [4.228, 4.252, 9.869], [8.722, 7.001, 5.329], [1.353, 6.166, 10.139], [6.251, 1.048, 8.305], [8.091, 9.01, 7.611], [1.11, 0.066, 12.521], [3.432, 8.661, 8.183], [2.183, 1.192, 10.383], [9.659, 5.248, 14.414], [0.709, 1.144, 8.179], [2.495, 3.805, 11.966], [4.889, 4.062, 7.311], [7.406, 6.292, 11.869], [2.571, 5.163, 8.012], [4.986, 8.916, 5.783], [9.805, 8.941, 12.052], [1.667, 0.277, 9.199], [2.717, 0.856, 15.28], [0.806, 8.001, 5.291], [0.138, 6.085, 6.956], [6.625, 2.439, 6.16], [7.288, 9.86, 12.928], [7.39, 1.105, 10.683], [4.902, 4.047, 12.429], [9.486, 1.748, 12.062], [7.115, 5.501, 10.453], [2.571, 7.1, 10.686], [2.778, 10.134, 8.176], [0.708, 9.372, 11.454], [1.266, 2.675, 8.066], [3.678, 4.028, 8.377], [6.469, 0.862, 6.68], [3.574, 6.164, 11.564], [6.088, 9.147, 12.047], [7.25, 2.889, 12.638], [7.447, 4.266, 7.94], [7.717, 10.283, 6.624], [4.834, 8.659, 7.389], [3.55, 8.438, 5.096], [6.716, 0.136, 9.621], [1.484, 5.181, 6.786], [7.299, 7.582, 7.374], [10.472, 4.567, 11.749], [7.785, 9.525, 9.1], [0.162, 0.1, 15.098], [5.354, 0.035, 5.756], [1.959, 8.293, 11.597], [2.321, 7.546, 5.718], [2.905, 9.658, 17.887], [1.912, 7.198, 16.799], [3.625, 4.302, 23.852], [6.07, 7.796, 23.9], [0.727, 1.786, 16.896], [6.39, 6.044, 22.088], [7.507, 0.796, 22.368], [2.292, 7.971, 20.005], [3.669, 6.041, 21.892], [6.89, 6.08, 18.46], [7.909, 0.494, 15.364], [8.924, 9.544, 21.891], [7.507, 4.295, 22.374], [8.878, 7.796, 23.849], [3.624, 0.797, 23.843], [2.258, 7.793, 22.37], [6.065, 0.792, 23.893], [1.337, 2.242, 18.959], [8.333, 1.996, 17.817], [4.344, 6.009, 18.423], [9.405, 9.67, 19.831], [0.185, 9.4, 18.146], [8.871, 0.798, 23.844], [7.345, 7.585, 20.328], [8.769, 6.074, 15.97], [10.172, 6.044, 23.477], [10.379, 3.607, 19.161], [2.258, 4.295, 22.374], [4.923, 9.542, 23.472], [6.389, 2.546, 22.086], [1.144, 9.545, 22.09], [3.849, 0.507, 16.842], [5.435, 3.281, 17.773], [6.069, 4.291, 23.904], [9.74, 6.397, 17.802], [8.917, 2.549, 21.892], [4.921, 6.042, 23.48], [2.255, 0.796, 22.372], [3.668, 2.552, 21.893], [8.654, 6.189, 19.623], [7.51, 7.794, 22.374], [4.304, 2.867, 19.652], [1.139, 6.043, 22.083], [2.227, 0.795, 20.257], [10.011, 7.704, 20.028], [8.148, 9.551, 18.282], [8.8, 2.589, 19.665], [8.876, 4.302, 23.85], [3.671, 9.542, 21.887], [1.138, 2.544, 22.082], [7.694, 0.672, 20.254], [1.091, 6.452, 13.339], [5.863, 0.605, 17.238], [10.215, 1.017, 19.6], [3.369, 9.7, 19.837], [7.593, 4.584, 16.388], [10.17, 9.543, 23.479], [0.897, 7.639, 18.43], [0.82, 7.792, 23.9], [0.814, 0.796, 23.901], [4.92, 2.544, 23.479], [5.1, 8.628, 19.208], [0.818, 4.292, 23.9], [5.316, 4.422, 20.319], [3.627, 7.795, 23.842], [6.369, 10.224, 18.972], [10.169, 2.545, 23.477], [5.493, 6.332, 19.97], [6.6, 7.65, 11.702], [5.714, 5.086, 17.05], [6.394, 9.543, 22.08], [8.917, 6.046, 21.891], [1.063, 2.529, 14.208], [8.97, 6.51, 12.197], [7.746, 7.642, 15.523], [9.453, 0.325, 16.916], [7.97, 4.363, 20.246], [6.883, 5.442, 13.177], [2.529, 8.782, 14.064], [2.488, 3.654, 19.944], [9.316, 0.012, 13.318], [6.514, 9.271, 14.901], [4.594, 6.126, 15.809], [3.903, 7.656, 17.138], [4.869, 0.812, 19.799], [5.821, 3.477, 14.81], [2.547, 4.72, 14.538], [1.144, 2.201, 11.904], [4.596, 9.267, 15.903], [6.932, 2.31, 16.293], [3.163, 2.048, 17.995]]}, "structure_after_r2SCAN": {"cell_angstrom": [10.5, 10.5, 29.0], "elements": "Si Si O O Si O O Si O Si Si Si O O O O Si Si O O O O Si O O O O O Si O Si O O O O O Si O Si O Si O O O O O O O O O Si O Si Si Si Si O Si O O O O O Si Si O O O O O O Si O O O O O O Hf O O O O O Hf O O Hf O Hf O O Hf O O O Hf Hf O Hf Hf O O Hf O O O O Hf Hf O Hf Hf Hf O O O O Hf O O O O O O O Hf O Hf Hf O O Hf O O O O Hf Hf Hf O Hf O O O O O Lu O O Ba O Lu Lu O Lu O O Ba Lu O Lu O", "tags": "1001111011100101110100101010010110101001110001111110100011100001001110101122122121122222211111211212222112122221212111122211111121222121212111221111111111111111111", "positions_angstrom": [[6.112, 3.89, 13.303], [10.06, 7.42, 6.195], [2.42, 7.739, 7.333], [3.494, 7.82, 9.569], [1.125, 1.156, 15.184], [0.708, 3.502, 9.42], [8.407, 3.171, 10.135], [6.4, 3.985, 6.741], [5.589, 9.722, 10.476], [10.121, 5.673, 12.876], [8.034, 2.251, 11.392], [7.18, 6.887, 5.888], [9.618, 8.591, 7.247], [4.863, 8.898, 13.058], [2.889, 2.609, 8.257], [0.663, 9.594, 9.732], [0.244, 4.908, 10.121], [8.017, 4.564, 9.421], [6.654, 5.325, 5.799], [9.403, 5.403, 9.359], [2.307, 5.9, 5.538], [6.117, 7.909, 5.158], [3.692, 4.477, 11.383], [0.992, 3.598, 6.731], [4.211, 4.226, 9.875], [8.722, 7.001, 5.329], [1.313, 6.118, 10.078], [6.251, 1.048, 8.305], [8.091, 9.01, 7.611], [0.969, -0.046, 12.401], [3.432, 8.661, 8.183], [2.163, 1.144, 10.375], [9.666, 4.993, 14.307], [0.709, 1.144, 8.179], [2.384, 3.755, 11.899], [4.889, 4.062, 7.311], [7.289, 6.17, 11.852], [2.571, 5.163, 8.012], [4.986, 8.916, 5.783], [9.702, 8.8, 11.835], [1.651, 0.256, 9.172], [2.678, 0.619, 15.136], [0.806, 8.001, 5.291], [0.138, 6.085, 6.956], [6.625, 2.439, 6.16], [7.194, 9.653, 12.792], [7.174, 1.079, 10.75], [4.78, 3.944, 12.431], [9.374, 1.643, 12.04], [7.048, 5.292, 10.494], [2.54, 7.038, 10.618], [2.778, 10.134, 8.176], [0.621, 9.27, 11.316], [1.266, 2.675, 8.066], [3.678, 4.028, 8.377], [6.469, 0.862, 6.68], [3.497, 6.104, 11.55], [5.977, 8.989, 11.904], [7.195, 2.882, 12.632], [7.447, 4.266, 7.94], [7.717, 10.283, 6.624], [4.834, 8.659, 7.389], [3.55, 8.438, 5.096], [6.659, 0.102, 9.602], [1.484, 5.181, 6.786], [7.299, 7.582, 7.374], [10.404, 4.508, 11.694], [7.802, 9.554, 9.099], [0.139, -0.144, 14.934], [5.354, 0.035, 5.756], [1.888, 8.226, 11.493], [2.321, 7.546, 5.718], [2.811, 9.328, 17.662], [1.858, 6.783, 16.602], [3.544, 3.877, 23.608], [5.989, 7.371, 23.656], [0.658, 1.501, 16.747], [6.309, 5.619, 21.844], [7.426, 0.371, 22.124], [2.228, 7.567, 19.772], [3.588, 5.616, 21.648], [6.822, 5.648, 18.217], [7.903, 0.194, 15.176], [8.842, 9.119, 21.647], [7.426, 3.87, 22.13], [8.796, 7.371, 23.605], [3.542, 0.372, 23.599], [2.177, 7.368, 22.126], [5.984, 0.367, 23.649], [1.261, 1.885, 18.785], [8.276, 1.651, 17.6], [4.271, 5.566, 18.168], [9.341, 9.258, 19.595], [0.132, 8.987, 17.925], [8.79, 0.373, 23.6], [7.269, 7.175, 20.084], [8.674, 5.771, 15.806], [10.09, 5.619, 23.233], [10.295, 3.243, 19.005], [2.177, 3.87, 22.13], [4.842, 9.117, 23.227], [6.308, 2.121, 21.842], [1.062, 9.12, 21.846], [3.809, 0.181, 16.665], [5.376, 2.881, 17.557], [5.988, 3.866, 23.659], [9.677, 5.999, 17.599], [8.836, 2.124, 21.648], [4.839, 5.618, 23.235], [2.174, 0.371, 22.128], [3.587, 2.127, 21.649], [8.58, 5.77, 19.389], [7.429, 7.369, 22.129], [4.228, 2.468, 19.435], [1.058, 5.618, 21.838], [2.164, 0.391, 20.031], [9.936, 7.297, 19.811], [8.099, 9.164, 18.041], [8.723, 2.2, 19.45], [8.794, 3.877, 23.605], [3.59, 9.117, 21.643], [1.057, 2.12, 21.838], [7.616, 0.251, 20.015], [0.954, 6.438, 13.273], [5.85, 0.217, 16.976], [10.138, 0.616, 19.344], [3.304, 9.298, 19.59], [7.595, 4.214, 16.203], [10.089, 9.118, 23.235], [0.825, 7.223, 18.218], [0.739, 7.367, 23.655], [0.733, 0.371, 23.657], [4.839, 2.12, 23.234], [5.023, 8.224, 18.918], [0.737, 3.867, 23.656], [5.247, 3.999, 20.117], [3.546, 7.37, 23.598], [6.31, 9.808, 18.706], [10.088, 2.12, 23.232], [5.417, 5.89, 19.701], [6.473, 7.493, 11.54], [5.644, 4.674, 16.747], [6.313, 9.118, 21.836], [8.836, 5.621, 21.647], [1.018, 2.344, 14.127], [8.835, 6.415, 12.226], [7.652, 7.356, 15.399], [9.433, -0.011, 16.745], [7.866, 3.955, 20.013], [6.736, 5.388, 13.2], [2.435, 8.612, 13.93], [2.419, 3.285, 19.78], [9.22, -0.176, 13.178], [6.44, 8.999, 14.752], [4.55, 5.843, 15.577], [3.852, 7.291, 16.946], [4.802, 0.396, 19.518], [5.7, 3.347, 14.78], [2.336, 4.651, 14.504], [1.043, 2.118, 11.856], [4.507, 8.939, 15.733], [6.909, 1.968, 16.07], [3.076, 1.704, 17.816]]}, "run_times": ["melt and quench of 2 cells with the learned potential PET-MAD, 64 runs (163 atoms): 1,997 to 6,034 s each on 4 vCPUs (AMD EPYC, Intel Xeon).", "r²SCAN relaxation, 128 runs (163 atoms): 150 to 2,032 s each on 16 vCPUs (AMD EPYC, Intel Xeon).", "HSE06 single point, 4 runs (163 atoms): 460 to 1,134 s each on 16 vCPUs (AMD EPYC, Intel Xeon)."]}